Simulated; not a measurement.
{"formula": "Cu2ZnGeS4", "space_group": "I-4", "property": "the band gap in LAK, TASK, mTASK or HLE17, semilocal stand-ins for a hybrid", "method": {"name": "a meta-GGA made for gaps, starting from the crystal as relaxed in r²SCAN", "program": "VASP 6.6.1", "settings": {"functional": "LAK"}, "run_in": "LAK", "in_general": "Each meta-GGA is self-consistent on the ground state's structure and magnetic order, without spin–orbit coupling. Against measured gaps, our mean signed errors for s–p semiconductors and for insulators over 4.5 eV were: TASK +0.1 and −0.5 eV, mTASK +0.4 and +0.5, LAK −0.2 and −2.4, HLE17 −0.3 and −1.7, and r²SCAN −0.6 and −2.5. All were low for oxides with empty d shells, and TASK averaged −0.7 in oxides and fluorides. VASP gives the levels, and our own scripts find the band edges. Any check in GPAW calls Libxc through a wrapper of our own for LAK and HLE17, and makes some of its PAW files afresh."}, "structure": {"cell": {"a": 5.308, "c": 10.526}, "sites": [["Cu", "2a", 0, 0, 0], ["Cu", "2c", 0, 0.5, 0.25], ["Zn", "2b", 0, 0, 0.5], ["Ge", "2d", 0, 0.5, 0.75], ["S", "8g", 0.2423, 0.2501, 0.8729]], "relaxed_in": "r²SCAN", "starting_structure": "a calculated one from the Materials Cloud three-dimensional crystals database, as copied in the data set Massive Atomic Diversity"}, "values": {"band_gap_in_LAK_in_eV": 1.28, "excess_of_the_least_direct_gap_over_the_band_gap_in_LAK_in_eV": 0}, "notes_on_the_results": {"notes": ["Band gap in LAK, by VASP, on the structure that r²SCAN gave: 1.28 eV, direct, at Γ.", "Band gap in r²SCAN itself, by our DFT code in the ground state: 1.02 eV, direct, at Γ."]}, "run_times": {"this_calculation": ["VASP, LAK ground state and band-edge search (8 atoms, 75 k-points): 2.2 min on 16 vCPUs (Intel Xeon)."]}}